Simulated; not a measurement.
{"formula": "Ba2PtZn7", "space_group": "P-4m2", "property": "orbital make-up of the electronic states", "method": {"name": "r²SCAN, with Löwdin's projections of the states", "program": "our DFT code", "known_error": "In our tests on 61 crystals, our DFT code and VASP agreed within 0.05 eV on a centre and 1 point on a share nine times in ten, but another choice of orbitals often changes a share by 10 to 60% of itself, and typically moves a centre by 0.1 eV, or by 0.3 for an early metal's d and 0.7 for a metal's p."}, "notes": ["Our DFT code projects the states on free atoms' orbitals, made orthogonal by Löwdin's method, and our own script averages over energy, so counts and shares are approximate.", "A shell's centre is the mean energy of the middle 80% of its filled states, over all its element's atoms, and its marks are the means around their 10% and 90% points. Its count includes its share of the bonds, so a formally empty shell has one too.", "In our tests against measurement (in arXiv:1505.05245 and arXiv:2007.11150), r²SCAN put the d states of Zn and Cd 1.6 to 3.2 eV too high.", "Energies are from the Fermi level, and states are counted down to −12 eV, or −17 for Ba 5p and Zn 3d. A shell may have gaps between its marks, so its centre is a mean and needn't be a level. Weight in a distant band can pull a mark far out, and the centre too.", "Densities of states are of both spins, and are converged to about 5%, except beside narrow peaks and in dips. Those at the Fermi level are averaged over about 0.1 eV, so beside a steep edge they take in its tail.", "The empty d shell of Ba is projected on for the shares, and not for the counts.", "The d shell of Ba is wide enough to take in part of the neighbours' states, so its weight at the Fermi level can be too high.", "These states are calculated without spin–orbit coupling, which would split Ba 5p and Pt 5d."], "caution": "Some of these results are doubtful; see the notes after them.", "values": {"filled_shells": {"Ba 5p": {"electrons_per_atom": 6.0, "centre_eV": -13.53, "lower_mark_eV": -13.7, "upper_mark_eV": -13.2}, "Pt 5d": {"electrons_per_atom": 9.5, "centre_eV": -2.91, "lower_mark_eV": -4.5, "upper_mark_eV": -1.7}, "Zn 3d": {"electrons_per_atom": 10.0, "centre_eV": -7.37, "lower_mark_eV": -7.8, "upper_mark_eV": -6.9}}, "states_at_the_fermi_level_per_eV_per_atom": 0.58, "mean_states_per_eV_per_atom_in_ranges_from_the_fermi_level": {"−1.5 to 0 eV": 0.41, "−0.3 to 0 eV": 0.51, "0 to 0.3 eV": 0.56, "0 to 1.5 eV": 0.47}, "shares_at_the_fermi_level_percent": {"Ba 5d": 33, "Pt 5d": 4, "Zn 3d": 1, "the rest": 63}, "states_at_the_fermi_level_per_eV_per_atom_of_its_element": {"Ba 5d": 0.95, "Pt 5d": 0.22, "Zn 3d": 0.007}}, "structure": {"cell": {"a": 4.474, "c": 10.78}, "sites": [["Ba", "2g", 0, 0.5, 0.2444], ["Pt", "1a", 0, 0, 0], ["Zn", "1b", 0.5, 0.5, 0], ["Zn", "1c", 0.5, 0.5, 0.5], ["Zn", "1d", 0, 0, 0.5], ["Zn", "2g", 0, 0.5, 0.6206], ["Zn", "2g", 0, 0.5, 0.8819]], "relaxed_in": "r²SCAN", "starting_structure": "a calculated one from the Alexandria database"}, "ground_state": {"method": "r²SCAN", "program": "our DFT code", "energy_above_hull_meV_per_atom": 91, "magnetic_order": "none"}, "notes_on_the_results": {"notes": ["Within 1.5 eV of the Fermi level the density of states, per eV and atom and averaged over about 0.1 eV, is highest (0.60) at +0.05 eV. Within 1.5 eV of the Fermi level it is lowest (0.21) at −1.35 eV.", "The rest of the states lies in shells that aren't named, such as most elements' outer s, or in no orbital, as between the atoms. At the Fermi level it is so large that the named shells are a poor description. Most metals' empty p shells aren't projected on, so their neighbours' counts and shares take in part of that weight."]}, "run_times": {"this_property": ["Our DFT code, r²SCAN single point with density of states, 2 runs (10 atoms, 256 k-points, 1,350-point k-mesh for the density of states): 27 to 31 s each on 16 vCPUs (AMD EPYC).", "Of these, the runs added for the analysis of the shells (methods run: r²SCAN) used 8.3 vCPU-minutes.", "Of these, the runs added for the analysis of the Fermi level (methods run: r²SCAN) used 7.2 vCPU-minutes.", "A calculation may also rest on runs that weren't added for it."]}}